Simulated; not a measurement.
{"formula": "SrAg2Te2", "space_group": "P-3m1", "property": "dielectric response", "method": {"name": "r²SCAN perturbation theory for the field, and r²SCAN+rVV10 finite displacements for the vibrations, at 0 K", "program": "dft", "known_error": "In our tests against measurements, in r²SCAN, electronic permittivities over 5, in transition metals' compounds, were typically 16% too high (12 crystals), and static ones under 20 in those compounds were 13% off (10, mostly measured at room temperature)."}, "notes": ["In our tests on crystals that have gaps under 1.5 eV and no Pb or Bi, the electronic permittivity was up to 40% off.", "The indices and the reflectance, at normal incidence, hold well below the gap and above the vibrations, and the polarisability is by Clausius and Mossotti's relation. A single permittivity is a mean over directions, and the single index and the reflectance follow from the mean electronic permittivity. The principal indices are listed lowest first, and the birefringence is their spread.", "Tensors have x along a and y in the plane of a and b, and a Born tensor is that of the atom at its site's listed position, with a row for each direction of the field.", "The listed frequencies are harmonic, at Γ and transverse, with each degenerate set given once. Stability away from Γ wasn't calculated.", "The values leave out spin–orbit coupling.", "The remaining notes are on the crystal's structure and ground state.", "r²SCAN+rVV10 puts Cu's and Ag's filled d levels too high, so such a compound's gap is typically 0.6 to 1.1 eV too narrow, and can close.", "With spin–orbit coupling a gap in r²SCAN+rVV10 is usually too narrow, so it needn't be nearer the real one than the gap without."], "caution": "Some of these results are doubtful; see the notes after them.", "structure": {"cell": {"a": 4.661, "c": 7.665}, "sites": [["Ag", "2d", "1/3", "2/3", 0.3789], ["Sr", "1a", 0, 0, 0], ["Te", "2d", "1/3", "2/3", 0.7525]], "relaxed_in": "r²SCAN+rVV10", "starting_structure": "a calculated one from the Open Quantum Materials Database"}, "values": {"static_permittivity": 12.5, "electronic_permittivity": 7.79, "ionic_permittivity": 4.73, "refractive_index": 2.79, "principal_refractive_indices": [2.785, 2.793, 2.793], "birefringence": 0.008, "reflectance_below_the_gap": 0.223, "electronic_polarisability_Å3_per_formula_unit": 23.9, "static_permittivity_tensor": [[12.6, 0, 0], [0, 12.6, 0], [0, 0, 12.4]], "electronic_permittivity_tensor": [[7.8, 0, 0], [0, 7.8, 0], [0, 0, 7.76]], "born_charges_e": [{"site": "Ag", "mean": 1.16, "tensor": [[1.23, 0, 0], [0, 1.23, 0], [0, 0, 1.02]]}, {"site": "Sr", "mean": 2.59, "tensor": [[2.43, 0, 0], [0, 2.43, 0], [0, 0, 2.91]]}, {"site": "Te", "mean": -2.45, "tensor": [[-2.44, 0, 0], [0, -2.44, 0], [0, 0, -2.47]]}], "infrared_active_frequencies_cm-1": [75, 100, 122, 133], "permittivity_that_each_adds": [0.47, 0.46, 2.7, 1.1], "other_optical_frequencies_cm-1": [34, 59, 112, 133], "highest_polar_longitudinal_frequency_cm-1": 162}, "ground_state": {"method": "r²SCAN+rVV10", "program": "dft", "energy_above_hull_meV_per_atom": 21, "magnetic_order": "none"}, "notes_on_the_results": {"notes": ["The least direct gap is only 1.38 eV in r²SCAN+rVV10, whose gaps are usually too narrow, so the electronic permittivity and the figures that grow with it may be too large. In our tests r²SCAN's ε∞ was 7% above measurement in GaAs, but 29% in Cu₂O, whose band edge has d states.", "Of the 4.73 that the ions add to the mean permittivity, 2.70 comes from the vibration at 122 cm⁻¹ (kinetic energy 57% Sr and 39% Te), 1.10 from that at 133 cm⁻¹ (77% Sr and 23% Te) and 0.47 from that at 75 cm⁻¹ (57% Ag, 28% Sr and 15% Te). The polar vibrations' mean frequency, weighted by what each adds and taken over inverse squares, is 113 cm⁻¹.", "The lowest optical vibration's kinetic energy is 70% Ag and 30% Te, and the highest one's 77% Sr and 23% Te.", "The structure's symmetry forbids piezoelectricity.", "The remaining notes are on the crystal's structure and ground state.", "Learned potentials relaxed some other structures of this formula and put them higher, and DFT didn't calculate them, so one may still be lower."]}, "run_times": {"this_property": ["r²SCAN+rVV10 finite-difference Γ-point phonons with their ground state (5 atoms, 196 k-points): 18 s on 16 vCPUs (AMD EPYC).", "r²SCAN DFPT permittivity and Born charges with their ground state (5 atoms, 196 k-points, 405-point k-mesh for the density and further k-points of its own for the field's response): 39 s on 16 vCPUs (AMD EPYC).", "Together these used 15 vCPU-minutes."]}}